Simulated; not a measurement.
{"formula": "Ba2As6O11", "space_group": "P1", "property": "surface energy and band edges", "of": {"face": "(0 1 1)", "terminations": ["AsO, with O at 0.51 Å beneath it as cut", "O, with AsO at 0.22 Å beneath it as cut"]}, "method": {"name": "r²SCAN on a slab", "program": "dft"}, "notes": ["The cut breaks 5.9 Ba–O (2.72 to 2.86 Å) bonds per nm², for the two new faces together.", "The slab's two sides differ, so its energy and stress are their means, and any pair of numbers is in the order of the terminations.", "The slab is bare and stoichiometric. A learned potential (PET-OMat) chose its cut.", "The remaining notes are on the crystal's structure and ground state.", "The gap in r²SCAN is typically 20 to 30% too narrow, by our tests."], "caution": "Some of these results are doubtful; see the notes after them.", "values": {"mean_surface_energy_J_per_m2": null, "ionisation_energy_eV": null, "electron_affinity_eV": null}, "structure": {"cell": {"a": 5.278, "b": 7.129, "c": 9.105, "alpha": 71.04, "beta": 86.42, "gamma": 82.83}, "sites": [["Ba", "1a", 0, 0, 0], ["Ba", "1a", 0.4692, 0.6168, 0.8624], ["As", "1a", 0.0404, 0.897, 0.5439], ["As", "1a", 0.4887, 0.7026, 0.3467], ["As", "1a", 0.499, 0.1804, 0.2658], ["As", "1a", 0.507, 0.166, 0.7059], ["As", "1a", 0.969, 0.4379, 0.1805], ["As", "1a", 0.9818, 0.4286, 0.6164], ["O", "1a", 0.1142, 0.9579, 0.7], ["O", "1a", 0.2365, 0.71, 0.2395], ["O", "1a", 0.2379, 0.2655, 0.1332], ["O", "1a", 0.2361, 0.3325, 0.7545], ["O", "1a", 0.3532, 0.7672, 0.5164], ["O", "1a", 0.5249, 0.9853, 0.881], ["O", "1a", 0.597, 0.9484, 0.2354], ["O", "1a", 0.7231, 0.3052, 0.1222], ["O", "1a", 0.7378, 0.3207, 0.753], ["O", "1a", 0.9052, 0.6612, 0.6535], ["O", "1a", 0.964, 0.62, 0.0066]], "relaxed_in": "r²SCAN", "starting_structure": "a calculated one from the Alexandria database", "slab": {"atoms": 57, "thickness_A": 19.1, "surface_cell": {"a": 5.28, "b": 9.57, "gamma": 88.1}}}, "ground_state": {"method": "r²SCAN", "program": "dft", "energy_above_hull_meV_per_atom": 0, "magnetic_order": "none"}, "notes_on_the_results": {"notes": ["As cut, the slab has an electric field inside, from a polar cut or from charge that passes between its sides, and it wasn't relaxed. Another termination of this face needn't have one. Such a field tilts a slab's levels, and makes its energy depend on its thickness. So its figures are unreliable, and none is given as a value."], "on_the_method": {"known_error": "None applies, since it gives no value."}}, "run_times": {"this_property": ["The learned potential PET-OMat, first guess at the structure, which DFT may not use (19 atoms): 15 s on 4 vCPUs (AMD EPYC).", "The learned potential PET-OMat, screening and relaxations of candidate slabs, 5 runs (at most 128 atoms): from 2.8 min (1 face) to 17 min (15 faces) on 16 vCPUs, summing to 36 min.", "r²SCAN single point, 15 runs: from 14 s (38 atoms, 18 k-points) to 12 min (114 atoms, 48 k-points, cell with vacuum) on 16 vCPUs, summing to 41 min.", "r²SCAN single point, 4 runs (19 atoms): from 24 s to 40 s (both of those: 48 k-points) on 4 vCPUs, summing to 1.9 min.", "r²SCAN relaxation in a fixed cell, 3 runs (6 k-points, cell with vacuum): from 43 s (57 atoms, 9 steps) to 5.1 min (114 atoms, 13 steps) on 16 vCPUs (AMD EPYC), summing to 7.4 min.", "r²SCAN single point with band energies (114 atoms, 6 k-points, bands at 17 k-points, cell with vacuum): 3.8 min on 16 vCPUs (AMD EPYC).", "r²SCAN single point with band energies, 2 runs (19 atoms, bands at 1 k-point): 18 s (18 k-points) and 20 s (24 k-points) on 4 vCPUs (AMD EPYC).", "HSE06 single point with band energies (19 atoms, 18 k-points, bands at 3 k-points): 28 s on 16 vCPUs (AMD EPYC).", "Together these used 24 vCPU-hours.", "These runs were for 6 cuts of its faces together."]}}